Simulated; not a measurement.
{"property": "adsorption energy beyond DFT", "adsorbate": "InMe3", "adsorbate_name": "trimethylindium", "adsorbate_formula": "C3H9In", "surface": "bare Mo(110)", "series": ["Adsorption of the compounds MMe3 on bare Mo(110), changing the central atom M", "Adsorption of InMe3 on the close-packed faces of bare metals, changing the metal", "Adsorption of InMe3 on the metals, nitrides and oxides that meet in selective deposition, changing the surface"], "definition": "The energy of the slab with one adsorbate, less those of the relaxed clean slab and the free adsorbate, so that a negative one means binding. It has no zero-point, thermal or spin–orbit term.", "slab": "The slab was cut from the bulk crystal, with 4 atomic layers. The lowest 2 are held at the bulk's places. Its cell has 64 Mo, and one adsorbate on one side, which is 0.89 per nm².", "structures": "A value beyond DFT is from single points on r²SCAN+rVV10's lattice and structures, and not at its own minimum. The structure with the adsorbate is the lowest found in which it stays whole, from poses that learned potentials proposed. 1 of its C is bonded to 1 Mo of the surface; its In is bonded to 3 Mo of the surface; 1 of its H is bonded to 1 Mo of the surface.", "methods": {"RPA": "Exact exchange and the RPA's correlation on PBEsol's orbitals, with PAW, cutoffs of 570 eV for the orbitals and 200 eV for the response, and the DFT code's own corrections for that cutoff and for the mesh. It takes the whole slab, without spin, in a cell 24 Å high, with a shifted 2×2 mesh, and the free adsorbate in a box. The slab has Fermi–Dirac smearing of 0.1 eV.", "the functionals": "Plane-wave PAW DFT, with a dipole correction and Gaussian smearing of 0.2 eV, extrapolated to none. r²SCAN+rVV10 relaxed the slabs at a cutoff of 570 eV with a Γ-centred 3×3 mesh. rev-vdW-DF2 and vdW-DF2 each relaxed the lowest structure and its references again, with no search of its own (so a looser form may be lower in it) and with the slab scaled to its own lattice, at 510 eV (570 for vdW-DF2). The free adsorbate is in a box, at Γ with 0.01 eV of smearing, relaxed from a conformer that the learned potential OrbMol chose. The DFT code's cutoffs are the middle of a smooth edge, and its single points have its search for lower electronic states. The slab's runs have no spin."}, "known_errors": {"beyond DFT": "This sort of face and adsorbate is unchecked against measurements. Against 16 measured energies of NH₃ and small organic molecules on Cu, Ag, Au and Pt, RPA erred by 0.12 eV (18%) on average, and missed our marks for changes between like cases; r²SCAN+rVV10 erred by 0.22 eV (31%) in the same cases. In tests of convergence alone, a finer mesh or a higher response cutoff moved the RPA by 0.01 eV (1%) on average.", "the functionals": "Against 16 measured energies of NH₃ and small organic molecules on Cu, Ag, Au and Pt, r²SCAN+rVV10 failed our check. It missed them by 0.22 eV on average (31% of their mean), always binding too strongly, and changes between like cases by 0.22 eV (42%). The other methods' errors in the energies were 11% in rev-vdW-DF2, 34% in vdW-DF2 and 55% in RPBE (4 cases). None of those adsorbates had In. Against the RPA on its own structures, on Cu, Ru, Mo and TiN, r²SCAN+rVV10 bound molecules more strongly by 0.42 eV on average (44%, in 38 cases), and atoms and radicals by 0.45 eV (12%, in 17). rev-vdW-DF2 did so by 21% and 13%. In 70 random cases, two searches that were at least as thorough as this one differed by over 0.05 eV in five (by up to 1.2 eV, or about 50%), and in a sixth only one of them found a minimum with the molecule whole. So a lower structure is missed in a few per cent or more. In 25 cases, 1.3 to 2 times the area moved the energy by 0.02 eV on average (1%), and 0.19 at most. On ten metallic faces two more held layers moved CO's and O's energies by 0.06 eV on average (2%), and by 0.13 at most."}, "notes": ["In r²SCAN+rVV10 the search also met a lower product of a reaction, so the whole adsorbate is at best metastable."], "doubts": ["Some of these results are doubtful; see the notes after them."], "adsorption_energy_eV": {"RPA": -1.65, "r²SCAN+rVV10": -2.11, "rev-vdW-DF2": -1.84}, "agreement": "All the methods agree on the sign.", "structure": {"about": "In Å, from the slab's nearest atom, with z along the outward normal.", "cell_ang": [[10.891, 0.0, 0.0], [-3.63, 10.268, 0.0], [0.0, 0.0, 28.0]], "adsorbate": ["In -1.95 1.38 2.19", "C -0.99 2.97 3.36", "H -0.07 3.32 2.90", "H -0.77 2.55 4.35", "H -1.68 3.80 3.46", "C -3.14 -0.02 3.37", "H -4.15 0.39 3.49", "H -2.66 -0.11 4.34", "H -3.21 -1.00 2.89", "C 0.15 -0.12 2.20", "H 1.00 -0.72 1.74", "H 0.65 0.63 2.82", "H -0.40 -0.83 2.82"], "nearest_atoms_of_the_slab": ["Mo 0.00 0.00 0.00", "Mo 0.90 -2.58 -0.27", "Mo 2.74 0.01 -0.27", "Mo -0.88 2.59 -0.25", "Mo -2.74 -0.03 -0.25", "Mo -3.64 2.58 -0.24", "Mo 1.83 2.59 -0.26", "Mo -4.54 -2.56 -0.25", "Mo 0.91 5.14 -0.25", "Mo 3.63 -2.57 -0.26", "Mo -1.83 -2.58 -0.26"]}, "notes_on_the_results": {"doubts": ["It counts as whole, but has 1 In–C bond stretched by over 18%, and so has gone part of the way to a reaction."]}, "run_times": ["the RPA on PBEsol's orbitals, in the DFT code (77 atoms): 214 s on one H200.", "the RPA on PBEsol's orbitals, in the DFT code (64 atoms): 235 s on one H100.", "the RPA on PBEsol's orbitals, for the free adsorbate, in the DFT code (13 atoms): 40 s on one H200."]}